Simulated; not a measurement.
{"formula": "CsNpSeS", "space_group": "P-3m1", "property": "Mössbauer parameters", "of": {"nucleus": "237Np"}, "method": {"name": "r²SCAN+rVV10", "program": "dft", "known_error": "In our tests its isomer shifts missed 6 measured ones by 6 mm/s on average, of a range of 92."}, "notes": ["The parameters are for atoms at rest. They are calculated with harder PAW data than usual. Velocities are for the γ ray of 59.54 keV. The coupling is eQVzz, for the ground level's tabulated quadrupole moment Q of +3886 mb (Stone, IAEA, INDC(NDS)-0833, 2021). A site's number counts its element's sites in the structure's order.", "The isomer shift is against NpAl₂, from the density at the nucleus by a straight line that is fitted to the measured shifts of 6 sites. So few sites, of which only one is in a metal, make the known error itself unsure. The one of Np(VI) was missed by 16 mm/s when it was left out of the fit. We haven't compared this nucleus's calculated couplings with measured ones.", "Spin–orbit coupling is left out, which can move the gradients at and beside Np. In our tests it moved some heavy elements' by next to nothing, and Bi's in Bi₂Se₃ by over half.", "The gradients are those of the magnetic state, whose order, uneven filling of the orbitals or slight distortion can give a site a gradient or an asymmetry that the structure's symmetry forbids.", "The remaining notes are on the crystal's structure and ground state.", "A partly filled 5f shell has several states in r²SCAN, and a calculation can end in one that is up to 0.1 eV per atom above the lowest, with another gap and another ranking of the magnetic orders.", "The ground state's moments on neptunium are the spins alone, without the orbital moments that spin–orbit coupling brings. The real moments on neptunium, and their order, may be quite different, or they may vanish.", "r²SCAN puts the filled 5f levels of neptunium too high and the empty ones too low, so the real gap may be much wider than r²SCAN's.", "With spin–orbit coupling a gap in r²SCAN+rVV10 is usually too narrow, so it needn't be nearer the real one than the gap without.", "r²SCAN+rVV10 can choose the wrong magnetic order, or give one to a crystal that really has none."], "caution": "The crystal's structure or ground state is in some doubt; see the notes after the results.", "structure": {"cell": {"a": 4.266, "c": 16.281}, "sites": [["Cs", "2d", "1/3", "2/3", 0.2424], ["Np", "1a", 0, 0, 0], ["Np", "1b", 0, 0, 0.5], ["Se", "2d", "1/3", "2/3", 0.5989], ["S", "2d", "1/3", "2/3", 0.9109]], "relaxed_in": "r²SCAN+rVV10", "starting_structure": "a calculated one from the Open Quantum Materials Database"}, "values": {"sites": {"Np1": {"isomer_shift_mm_per_s": 24, "quadrupole_coupling_mm_per_s": null}, "Np2": {"isomer_shift_mm_per_s": 22, "quadrupole_coupling_mm_per_s": null}}, "mean_isomer_shift_mm_per_s": 23}, "ground_state": {"method": "r²SCAN+rVV10", "program": "dft", "energy_above_hull_meV_per_atom": 2, "magnetic_order": "ferromagnetic", "kind_of_order_is_decided_in_this_method": false}, "notes_on_the_results": {"notes": ["At Np1 the calculation gives a quadrupole coupling eQVzz of +19.82 mm/s, from Vzz = +10.1 along c and η = 0, with Vzz in 10²¹ V/m².", "At Np2 the calculation gives a quadrupole coupling eQVzz of +4.91 mm/s, from Vzz = +2.51 along c and η = 0, with Vzz in 10²¹ V/m².", "No quadrupole coupling is given as a value, since the f shell may be partly filled, and this calculation can't be relied on for which of its orbitals are filled.", "No hyperfine field is given, since at Np it usually comes mostly from the 5f electrons' orbital moment, which needs spin–orbit coupling.", "The remaining notes are on the crystal's structure and ground state.", "The magnetic order is undecided, since the states that were compared may fill their orbitals differently.", "The gap depends on the magnetic order: on the k-points of the final runs in r²SCAN+rVV10, an order with opposed spins at +4.1 meV per Np has a gap about 0.7 eV wider than the given order's."]}, "run_times": {"this_property": ["r²SCAN+rVV10 single point with electric field gradients (8 atoms, 288 k-points, spin-polarised, 800 eV cutoff): 3.8 min on 16 vCPUs (Intel Xeon)."]}}